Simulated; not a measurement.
{"formula": "Nb3Ir4Ga", "space_group": "P4/mmm", "property": "Mössbauer parameters", "of": {"nucleus": "193Ir"}, "method": {"name": "r²SCAN", "program": "dft", "known_error": "These runs use's own PAW data, which differ from the ground state's."}, "notes": ["Spin–orbit coupling is left out, which can move the gradients at and beside Ir. In our tests it moved some heavy elements' by next to nothing, and Bi's in Bi₂Se₃ by over half."], "caution": "Some of these results are doubtful; see the notes after them.", "structure": {"cell": {"a": 2.88, "c": 14.783}, "sites": [["Nb", "1a", 0, 0, 0], ["Nb", "2g", 0, 0, 0.2602], ["Ir", "2h", 0.5, 0.5, 0.1292], ["Ir", "2h", 0.5, 0.5, 0.3895], ["Ga", "1b", 0, 0, 0.5]], "relaxed_in": "r²SCAN", "starting_structure": "a calculated one from the Alexandria database"}, "values": {"sites": {"Ir1": {"isomer_shift_mm_per_s": 1.1, "quadrupole_splitting_mm_per_s": 0.94, "Vzz_1e21_V_per_m2": 6.08, "asymmetry": 0, "Vzz_axis": "along c"}, "Ir2": {"isomer_shift_mm_per_s": 0.24, "quadrupole_splitting_mm_per_s": 1.07, "Vzz_1e21_V_per_m2": 6.94, "asymmetry": 0, "Vzz_axis": "along c"}}, "mean_isomer_shift_mm_per_s": 0.67}, "ground_state": {"method": "r²SCAN", "program": "dft", "energy_above_hull_meV_per_atom": 35, "magnetic_order": "none"}, "notes_on_the_results": {"notes": ["The parameters are for atoms at rest. Velocities are for the γ ray of 73 keV. The splitting has the sign of eQVzz, for the ground level's tabulated quadrupole moment Q of +751 mb (Stone, IAEA, INDC(NDS)-0833, 2021). A site's number counts its element's sites in the structure's order.", "At Ir1, a coarser mesh of k-points changes the quadrupole splitting by 0.06 mm/s.", "By Löwdin's projections in the DFT code, Ir1's d orbitals hold 7.91 electrons, and dxy + dx²−y² − (dxz + dyz)/2 − dz² is −0.01, with z along the axis of Vzz; Ir2's d orbitals hold 8.02 electrons, and dxy + dx²−y² − (dxz + dyz)/2 − dz² is −0.04, with z along the axis of Vzz. These counts move charge from anions to cations, so they compare only between sites with like neighbours, and to about 0.03 electron. A positive imbalance makes Vzz more positive, but uneven p orbitals, which aren't counted, often outweigh it.", "The isomer shift is against Ir metal, from the density at the nucleus by a straight line that is fitted to the measured shifts of 7 sites. So few sites make the known error itself unsure, and five of them are complex ions, which we calculated in salts of our own choice."]}, "run_times": {"this_property": ["r²SCAN single point with electric field gradients (8 atoms, 3,136 k-points): 1.7 min on 4 vCPUs (Intel Xeon).", "r²SCAN single point with electric field gradients on a coarser k-mesh as a check (8 atoms, 1,452 k-points): 24 s on 4 vCPUs (Intel Xeon).", "r²SCAN single point (8 atoms, 864 k-points): 22 s on 4 vCPUs (AMD EPYC).", "Together these used 10 vCPU-minutes."]}}